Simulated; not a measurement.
{"formula": "BaCaMg", "space_group": "P4/nmm", "property": "relaxed structure and formation energy", "method": {"name": "r²SCAN", "program": "dft", "known_error": "On alloys and other crystals with few anions or none in our tests, it missed measured formation enthalpies by 0.05 eV per atom and volumes by 1.5% on average. Its competing phases and elements may have used any of our builds. Put on one zero, their energies agreed within 0.13 meV per atom in nine of ten, but about one magnetic run in fifty ended in another state."}, "notes": ["A learned potential took the relaxation's first steps, and DFT finished it. No distortion of lower symmetry was looked for, except any that an order of spins or orbitals brings, so the crystal may be unstable against one.", "The hull is built from a list of measured and predicted phases of these elements, in the same method. Most of those were relaxed by a learned potential and then loosely by DFT, which in a few left the potential's cell as it was.", "The states at the Fermi level are averaged over about 0.1 eV.", "The formation energy is relative to bcc Ba, fcc Ca and hcp Mg."], "caution": "Some of these results are doubtful; see the notes after them.", "values": {"formation_energy_eV_per_atom": 0.002, "energy_above_hull_meV_per_atom": 67, "cohesive_energy_eV_per_atom": 1.94, "band_gap_eV": 0.0, "states_at_fermi_level_per_eV_per_atom": 0.86, "unenhanced_sommerfeld_coefficient_mJ_per_K2_per_mol_of_atoms": 2.03, "density_g_per_cm3": 2.46, "volume_Å3_per_atom": 45.41, "magnetic_order": "ferromagnetic", "kind_of_order_is_decided_in_this_method": false, "net_moment_μB_per_formula_unit": 0.63, "dimensions_of_bonding": 3, "is_polar": false, "nearest_neighbours_Å": {"Ca–Mg": 3.5, "Ba–Mg": 3.93}, "neighbours": {"Ba": "5 Mg at 3.93 Å, 4 Ca at 4.29 Å and 4 Ba at 4.72 Å", "Ca": "4 Mg at 3.50 Å, 4 Ca at 3.78 Å and 4 Ba at 4.29 Å [cuboctahedron]", "Mg": "4 Ca at 3.50 Å and 5 Ba at 3.93 Å"}, "lowest_mixture_of_other_formulas": [{"formula": "CaMg2", "space_group": "P6_3/mmc", "share_of_atoms": 0.5, "formation_energy_eV_per_atom": -0.131, "structure_is_from": "the Materials Project"}, {"formula": "Ba", "share_of_atoms": 0.333}, {"formula": "Ca", "share_of_atoms": 0.167}], "energy_above_that_mixture_meV_per_atom": 67}, "structure": {"origin_choice": 2, "cell": {"a": 5.343, "c": 9.544}, "sites": [["Ba", "2c", 0.25, 0.25, 0.3515], ["Ca", "2a", 0.75, 0.25, 0], ["Mg", "2c", 0.25, 0.25, 0.7634]], "relaxed_in": "r²SCAN", "before_relaxation": {"source": "a calculated one from the Alexandria database", "space_group": "P4/nmm", "origin_choice": 2, "cell": {"a": 5.304, "c": 9.513}, "sites": [["Ba", "2c", 0.25, 0.25, 0.3532], ["Ca", "2a", 0.75, 0.25, 0], ["Mg", "2c", 0.25, 0.25, 0.7623]]}}, "notes_on_the_results": {"notes": ["Another structure of this formula, one from Alexandria in space group I4mm, lies 26 meV per atom below the crystal. That structure has a formation energy of −0.024 eV per atom and 42.4 Å³ per atom, and is listed with 3 atoms in its primitive cell. On its own mesh of k-points, that structure's gap is zero in r²SCAN.", "The magnetic order is undecided, since a rougher run with opposed spins, which are slight within the atomic spheres, ended near or below parallel spins and wasn't followed up. DFT often gives a metal weak moments that the real one lacks, so this one's may not be real."]}, "run_times": {"relaxation_and_ground_state": ["The learned potential PET-MAD, first guess at the structure, which DFT may not use (6 atoms): 10 s on 4 vCPUs (AMD EPYC).", "r²SCAN single point, 8 runs: from 8 s (6 atoms, 128 k-points, light settings) to 81 s (12 atoms, 64 k-points, spin-polarised, light settings) on 4 vCPUs (Intel Xeon), summing to 5.1 min.", "r²SCAN relaxation, 3 runs (6 atoms): from 15 s (384 k-points, 4 steps) to 60 s (384 k-points, spin-polarised, 4 steps) on 16 vCPUs (Intel Xeon), summing to 98 s.", "r²SCAN single point with band energies (6 atoms, 384 k-points, bands at 97 k-points, spin-polarised): 20 s on 16 vCPUs (Intel Xeon).", "Together these used 52 vCPU-minutes."]}}